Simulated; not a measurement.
{"formula": "BaWO4", "space_group": "I4_1/a", "property": "point defect", "of": {"defect": "W vacancy"}, "method": {"name": "HSE06 supercell at one k-point, with the atoms held where r²SCAN left them after a search in PBEsol, and corrected for its size", "program": "VASP 6.6.1, with our DFT code for the band gap and the permittivities, and pydefect 0.10.1 for the correction", "known_error": "This sort of defect wasn't checked systematically, but donors' levels deeper than 0.1 eV were 0.3 eV from measured ones on average, and anion vacancies' 0.5 eV."}, "notes": ["Charges from +4 to −6 were calculated, in a supercell of 60 atoms whose images lie 10.9 Å apart. There, at one mean-value k-point, away from Γ, VASP relaxed 69 defect structures with PBEsol, and then, with r²SCAN, the best at each charge that the defect held. A relaxation stops, often at its first step in the second functional, once it is predicted to gain under 4 meV more in the first or 8 meV in the second, and that gain is counted. One that runs out of steps may have up to 50 meV left. The size correction (after Kumagai and Oba) uses a static permittivity of 7.6 to 9.2 by axis.", "The remaining notes are on the crystal's structure and ground state.", "In a wide-gap oxide of Ti, V, Nb, Ta, Mo or W, the gap in r²SCAN is typically 0 to 15% below the measured edge of absorption, by our tests."], "caution": "Some of these results are doubtful; see the notes after them.", "structure": {"origin_choice": 2, "cell": {"a": 5.643, "c": 12.684}, "sites": [["Ba", "4a", 0, 0.25, 0.125], ["W", "4b", 0, 0.25, 0.625], ["O", "16f", 0.125, 0.0196, 0.7036]], "relaxed_in": "r²SCAN", "starting_structure": "a calculated one from the Materials Project"}, "values": {"stable_charges": null, "transition_levels": null}, "ground_state": {"method": "r²SCAN", "program": "our DFT code", "energy_above_hull_meV_per_atom": 0, "magnetic_order": "none"}, "notes_on_the_results": {"notes": ["VASP then ran HSE06 on ten of the defect's structures and on the perfect cell, with the atoms held. Those are the states that were stable in r²SCAN or might become so, and the hybrid hasn't tested any other charge. The valence-band top is the perfect cell's highest level, moved by r²SCAN's step from its k-point to the true top, and the gap of 6.3 eV is HSE06's by our DFT code. These values leave out spin–orbit coupling, which narrows the ground state's gap by 0.05 eV.", "Its levels in HSE06 aren't settled, since not every run finished soundly.", "Counting from the valence-band top, the study from r²SCAN's energies, in the same gap, has (+2/+1) at 1.40 eV; (+1/−1) at 3.19 eV; (−1/−3) at 3.78 eV; (−3/−6) at 4.38 eV. Not all of that study's levels are settled.", "These further numbers aren't settled. By HSE06's own states, at +3, +2, +1, 0, −1, −2, −3, −4 and −6, (+2/+1) lies 1.55 eV above the valence-band top, (+1/0) lies 3.13 eV above the valence-band top, (0/−1) lies 3.14 eV above the valence-band top, (−1/−3) lies 2.44 eV below the conduction-band bottom and (−3/−6) lies 1.83 eV below the conduction-band bottom."]}, "run_times": {"this_property": ["Our DFT code, r²SCAN single point (12 atoms, 4×4×4 k-mesh): 6 s on 4 vCPUs (AMD EPYC).", "Our DFT code, HSE06 single point with band energies (12 atoms, 32 k-points, bands at 3 k-points): 44 s on 16 vCPUs (AMD EPYC).", "Our DFT code, r²SCAN single point with band energies (12 atoms, 5×5×5 k-mesh, bands at 4 k-points): 7 s on 4 vCPUs (AMD EPYC).", "Our DFT code, r²SCAN DFPT Γ-point phonons, permittivity and Born charges with their ground state (12 atoms, 4×4×4 k-mesh, further k-points of its own for the field's response): 21 s on 16 vCPUs (AMD EPYC).", "pydefect, finite-size charge corrections, 85 runs: 2 to 3 s each on 4 vCPUs, summing to 3.2 min.", "Its runs, timed or not, include those on the perfect crystal, and the semilocal search for the defect's structures."]}}